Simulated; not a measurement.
{"formula": "Cs", "space_group": "P6_3/mmc", "property": "Bader charges", "method": {"name": "r²SCAN, with Bader's analysis of the density", "program": "our DFT code", "known_error": "In our tests on over 100 crystals, our DFT code's and VASP's mean charges of an element differed by 0.01 e in the median, and by about 0.3 e at most, in perchlorates, where our DFT code's match a calculation with all the electrons."}, "notes": ["A Bader charge is not an oxidation state: in a salt it's usually smaller, and in an alloy it also counts how the atoms share the space.", "Our own script averages the atoms' charges, and gives any maximum of the density on a bond between two like atoms of a non-metal or metalloid to those atoms.", "Electrons between the atoms, as in an electride, count as an atom's unless the density has a maximum there."], "values": {"mean_charges_e": {"Cs": 0.02}, "mean_basin_volumes_Å3": {"Cs": 122.4}, "electrons_outside_the_atoms_per_formula_unit": 0.02}, "structure": {"cell": {"a": 5.617, "c": 9.117}, "sites": [["Cs", "2c", "1/3", "2/3", 0.25]], "relaxed_in": "r²SCAN", "starting_structure": "a calculated one from the Materials Project"}, "ground_state": {"method": "r²SCAN", "program": "our DFT code", "energy_above_hull_meV_per_atom": 0, "magnetic_order": "none"}, "notes_on_the_results": {"notes": ["The density has maxima away from the nuclei, whose 0.02 electrons per formula unit belong to no atom."]}, "run_times": {"this_property": ["Our DFT code, r²SCAN single point with Bader charges (2 atoms, 1,152 k-points): 13 s on 4 vCPUs (AMD EPYC)."]}}